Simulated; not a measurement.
{"formula": "SrGeOS", "space_group": "Pbcm", "property": "electronic permittivity and Born charges", "method": {"name": "HSE06 perturbation theory, with the ions held, on the structure from r²SCAN", "program": "dft", "known_error": "In our tests of HSE06 on 19 crystals without moments, the electronic permittivity was typically 2% from the measured one, and at worst 35% too low."}, "notes": ["The indices and the reflectance, at normal incidence, hold well below the gap and above the vibrations, and the polarisability is by Clausius and Mossotti's relation. A single permittivity is a mean over directions, and the single index and the reflectance follow from the mean electronic permittivity. The principal indices are listed lowest first, and the birefringence is their spread.", "Tensors have x along a and y in the plane of a and b, and a Born tensor is that of the atom at its site's listed position, with a row for each direction of the field.", "The structure's stability wasn't tested in HSE06.", "The remaining notes are on the crystal's structure and ground state.", "The gap in r²SCAN is typically 20 to 30% too narrow, by our tests."], "structure": {"cell": {"a": 8.048, "b": 7.515, "c": 5.763}, "sites": [["Sr", "4d", 0.1869, 0.0075, 0.25], ["Ge", "4d", 0.4031, 0.6171, 0.25], ["O", "4c", 0.6909, 0.25, 0], ["S", "4d", 0.1776, 0.4137, 0.25]], "relaxed_in": "r²SCAN", "starting_structure": "a calculated one from the Open Quantum Materials Database"}, "values": {"electronic_permittivity": 4.48, "refractive_index": 2.12, "principal_refractive_indices": [2.101, 2.115, 2.131], "birefringence": 0.031, "reflectance_below_the_gap": 0.128, "electronic_polarisability_Å3_per_formula_unit": 11.2, "electronic_permittivity_tensor": [[4.54, 0, 0], [0, 4.41, 0], [0, 0, 4.47]], "born_charges_e": [{"site": "Sr", "mean": 2.39, "tensor": [[2.33, 0.24, 0], [-0.24, 2.27, 0], [0, 0, 2.56]]}, {"site": "Ge", "mean": 2.27, "tensor": [[1.58, 0.43, 0], [-0.04, 2.5, 0], [0, 0, 2.72]]}, {"site": "O", "mean": -2.43, "tensor": [[-1.24, 0, 0], [0, -2.66, 1.36], [0, 1.43, -3.4]]}, {"site": "S", "mean": -2.22, "tensor": [[-2.67, -0.4, 0], [-0.81, -2.12, 0], [0, 0, -1.88]]}]}, "ground_state": {"method": "r²SCAN", "program": "dft", "energy_above_hull_meV_per_atom": 105, "magnetic_order": "none"}, "run_times": {"this_property": ["HSE06 single point (16 atoms, 3×3×3 k-mesh): 26 s on 16 vCPUs (Intel Xeon).", "HSE06 DFPT permittivity and Born charges with their ground state (16 atoms, 3×3×3 k-mesh, further k-points of its own for the field's response): 89 s on 32 vCPUs (Intel Xeon).", "Together these used 54 vCPU-minutes."]}}